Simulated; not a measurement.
{"formula": "LiH2PO4", "space_group": "Pna2_1", "property": "Seebeck coefficient against doping and temperature", "of": {"carriers": "electrons"}, "method": {"name": "Boltzmann equation at a constant relaxation time, on r²SCAN's bands with spin–orbit coupling", "program": "The DFT code and BoltzTraP2 26.3.1", "known_error": "In our only tests with gaps over 1 eV in r²SCAN, on three oxides and TiCoSb, whose gaps reach 2.2 eV, it fell short of all 14 measured coefficients, typically by a third."}, "notes": ["BoltzTraP2 interpolated the bands from 106 k-points that symmetry leaves distinct, and misses further points near the edges by about 1 meV.", "Each mass is that of one parabolic band with as many electrons and the same conductivity or Seebeck coefficient.", "The values without an axis are for grains of all orientations side by side.", "While one sign of carrier conducts, the coefficient depends on how the relaxation time changes with energy, and not on its length. The second set of values has scattering in proportion to the density of states, which in doped crystals missed measurements by more, nearly always falling short, and sometimes had the wrong sign.", "The highest power factor is sought among the dopings of 10¹⁷ to 10²¹ per cm³ that give the coefficient the carriers' own sign, and leave the Fermi level within 0.5 eV of the gap.", "Doping only moves the Fermi level in the static crystal's bands, which is crude at 10²¹ per cm³. Phonon drag and polarons are left out, and whether the crystal can be so doped or so heated isn't calculated.", "The remaining notes are on the crystal's structure and ground state.", "The gap in r²SCAN is typically 20 to 30% too narrow, by our tests."], "caution": "Some of these results are doubtful; see the notes after them.", "structure": {"cell": {"a": 6.249, "b": 7.606, "c": 6.862}, "sites": [["Li", "4a", 0.0128, 0.2299, 0], ["H", "4a", -0.0217, 0.1055, 0.5627], ["H", "4a", 0.0452, 0.6415, 0.8859], ["P", "4a", 0.2022, 0.571, 0.1732], ["O", "4a", 0.0667, 0.4087, 0.1936], ["O", "4a", 0.0695, 0.004, 0.5994], ["O", "4a", 0.1154, 0.6951, 0.0057], ["O", "4a", 0.2293, 0.6854, 0.3495]], "relaxed_in": "r²SCAN", "starting_structure": "a measured one from the Crystallography Open Database"}, "values": {"net_doping_per_cm3": [1e+18, 1e+19, 1e+20, 1e+21], "seebeck_coefficient_microvolt_per_K": {"300 K": [-418, -226, -75, null], "600 K": [-508, -312, -134, null], "900 K": [-561, -364, -178, null]}, "seebeck_coefficient_with_scattering_by_density_of_states_microvolt_per_K": {"300 K": [-369, -183, -51, null], "600 K": [-460, -266, -98, null], "900 K": [-512, -316, -136, null]}, "seebeck_coefficient_by_axis_microvolt_per_K": {"a": {"300 K": [-418, -226, -76, null], "600 K": [-508, -312, -134, null], "900 K": [-561, -364, -178, null]}, "b": {"300 K": [-418, -226, -76, null], "600 K": [-508, -312, -134, null], "900 K": [-560, -363, -177, null]}, "c": {"300 K": [-418, -226, -75, null], "600 K": [-508, -312, -134, null], "900 K": [-562, -364, -179, null]}}, "conductivity_over_relaxation_time_1e18_per_ohm_m_s": {"300 K": [0.05, 0.5, 4.9, null], "600 K": [0.049, 0.49, 4.8, null], "900 K": [0.048, 0.48, 4.7, null]}, "conductivity_over_relaxation_time_by_axis_1e18_per_ohm_m_s": {"a": {"300 K": [0.051, 0.51, 5.0, null], "600 K": [0.051, 0.5, 5.0, null], "900 K": [0.05, 0.5, 4.9, null]}, "b": {"300 K": [0.051, 0.51, 4.9, null], "600 K": [0.05, 0.5, 4.9, null], "900 K": [0.049, 0.49, 4.8, null]}, "c": {"300 K": [0.048, 0.48, 4.7, null], "600 K": [0.047, 0.47, 4.6, null], "900 K": [0.046, 0.46, 4.6, null]}}, "fermi_level_above_the_conduction_band_bottom_eV": {"300 K": [-0.06, 0.01, 0.13, null], "600 K": [-0.17, -0.05, 0.12, null], "900 K": [-0.31, -0.13, 0.09, null]}, "conductivity_mass_in_electron_masses": {"300 K": [0.56, 0.56, 0.58, null], "600 K": [0.57, 0.57, 0.58, null], "900 K": [0.58, 0.58, 0.59, null]}, "seebeck_mass_in_electron_masses": {"300 K": [0.55, 0.56, 0.56, null], "600 K": [0.56, 0.56, 0.56, null], "900 K": [0.56, 0.56, 0.57, null]}, "highest_power_factor_over_relaxation_time_1e10_W_per_m_K2_s": {"300 K": 3.1, "600 K": 8.7, "900 K": 16}, "doping_at_that_power_factor_per_cm3": {"300 K": 4e+19, "600 K": 1e+20, "900 K": 2e+20}, "seebeck_coefficient_at_that_power_factor_microvolt_per_K": {"300 K": -131, "600 K": -132, "900 K": -130}, "gap_of_these_bands_eV": 6.35}, "ground_state": {"method": "r²SCAN", "program": "dft", "energy_above_hull_meV_per_atom": 0, "magnetic_order": "none"}, "notes_on_the_results": {"notes": ["The bands have a gap of 6.35 eV, against a gap of 6.35 eV without spin–orbit coupling.", "Within 0.3 eV of their bottom, the conduction bands have minima at Γ (one valley).", "A null Seebeck coefficient at one doping is where the Fermi level would lie over 0.5 eV beyond the gap, which wasn't calculated."]}, "run_times": {"this_property": ["r²SCAN+SOC single point with band energies, 3 runs (32 atoms, 36 k-points): from 40 s (bands at 30 k-points) to 1.9 min (bands at 73 k-points) on 16 vCPUs (Intel Xeon), summing to 3.5 min.", "BoltzTraP2, band interpolation and Boltzmann transport (32 atoms, 28 bands, 106 irreducible k-points): 3 s on 4 vCPUs (AMD EPYC).", "BoltzTraP2, band interpolation and search for valleys (32 atoms, 28 bands, 106 irreducible k-points): 1 s on 4 vCPUs (AMD EPYC).", "Together these used 56 vCPU-minutes."]}}